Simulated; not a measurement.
{"material": "amorphous SiO₂/largely crystalline HfO₂ with an oxide layer of 75% Tc and 25% Nb", "family": "dipole layers between amorphous silica and largely crystalline hafnia", "design": {"dopant": "Nb", "codopant": "Tc", "share": 75}, "added_cations_1e14_per_cm2": {"Nb": 1.81, "Tc": 5.44}, "method": "Learned potentials made this structure. NEP89 quenched the two films, and PET-MAD relaxed them, and then, with every mass set to 25 u, melted the middle of the stack at 5000 K, held it at 3200 K for 4.5 ps, cooled it to 1400 K in 9 ps and then to 100 K, and relaxed it. r²SCAN at 500 eV (PAW, Γ point, dipole correction) then relaxed it for up to 12 steps, towards 0.12 eV/Å. Atoms tagged 0 stayed where the potentials put them, and those tagged 2 moved as one body. The undoped stacks' and crystalline oxides' values were calculated beforehand in the DFT code, with the same PAW files. A threshold shift is the vacuum step of a blank, which is the same stack with a layer of HfO₂, less this stack's. In trials with Tc alone, no chain of bonds joined the silica to the hafnia in 8 of 11 cells. The shift of such a cell is that of two separate faces with the oxide between them, and not of a bonded gate stack.", "check_against_measurements": "This method missed its check: for six elements, differences between mean shifts were 0.32 V off, where 0.25 was allowed and predicting no change gives 0.44. That supports a large change's direction, and not its size. The other quantities are unchecked. No measured shift was compared for Nb. No measured shift was compared for Tc.", "limits": "There is no silicon channel, gate metal or fixed charge, and the layer was put at the interface by hand. The potentials have no explicit long-range electrostatics. PET-MAD's energies favour large dipoles more than r²SCAN's do, so it probably exaggerates differences between layers. The slab's free faces can set its gap. The melt's height is fixed by an assumed volume for each oxide, which the added thickness mostly repeats.", "note": "This is one small glass. Its step scatters from glass to glass by 0.6 to 1.2 V, depending on the layer, so only the mean of many is a prediction. A state's shares are as the DFT code divides it among the atoms, and another division would give other shares.", "zero_of_the_shifts": "The blank only adds HfO₂ to HfO₂, which should shift nothing, yet its vacuum step lies 0.26 ± 0.05 V from that of the stack with no layer, for an unknown cause. So the zero of these shifts is unsure by about that much, and those from the blank were mostly more negative than the measured ones.", "r2SCAN": {"vacuum_step_hafnia_less_silica_eV": -1.647, "slab_gap_eV": 1.275, "highest_filled_state_shares": {"O": 0.93, "Si": 0.01, "Hf": 0.0, "Tc": 0.0, "Nb": 0.05}, "lowest_empty_state_shares": {"O": 0.47, "Si": 0.0, "Hf": 0.03, "Tc": 0.51, "Nb": 0.0}, "threshold_shift_V": -0.182, "largest_force_left_eV_per_angstrom": 0.087, "dopants": {"Nb": {"effective_coordination_number": 3.86, "oxygen_bond_angstrom": 1.866, "share_of_its_oxygens_on_Si": 0.57, "share_of_its_oxygens_on_Hf": 0.0}, "Tc": {"effective_coordination_number": 4.07, "oxygen_bond_angstrom": 1.737, "share_of_its_oxygens_on_Si": 0.0, "share_of_its_oxygens_on_Hf": 0.46}}, "Si_O_Si_bridges": 46, "oxygens_on_one_Si": 4, "O_O_bonds": 0}, "structure_from_the_learned_potentials": {"cell_angstrom": [10.5, 10.5, 32.0], "elements": "O O Si O O Si O O O O Si Si O Si O O Si Si Si O Si O O O Si Si O O O O Si Si O O O O Si O O O O O Si O Si Si O Si O O O O Si O O O O O O O O Si O Si Si Si O O Si O O O O O Hf O O O O O O Hf Hf Hf Hf O Hf Hf O O O O O O O Hf O Hf O O O O O O Hf O Hf Hf O O Hf O Hf O O O O O Hf Hf Hf O O Hf O O O Hf O O O Hf Hf O O Hf O O O O Hf Hf O O O Tc Tc O O O O O O Nb O O Tc O O O O O O O O O Tc O O O O O Nb O O Tc Tc O", "tags": "1001110011011110011100101001010001101000000101000011000101100111111101012112212121111221111122222121122112221122212211111111222211122122121122221111111111111111111111111111111111", "positions_angstrom": [[10.075, 5.823, 10.327], [4.109, 6.675, 7.55], [1.584, 4.051, 8.074], [9.224, 10.018, 12.594], [7.281, 6.242, 10.835], [0.888, 4.93, 10.753], [2.352, 7.379, 5.797], [8.678, 5.124, 7.691], [4.012, 2.046, 10.522], [8.757, 3.397, 9.791], [1.629, 8.667, 6.518], [8.797, 6.1, 11.358], [0.904, 8.53, 12.839], [1.636, 9.097, 9.703], [6.001, 8.601, 12.144], [1.655, 8.47, 8.144], [7.398, 9.168, 8.607], [2.455, 8.348, 12.45], [8.221, 0.776, 12.744], [3.589, 4.133, 12.293], [3.836, 0.393, 6.375], [2.869, 3.189, 7.606], [3.354, 7.04, 13.029], [0.127, 3.354, 7.909], [3.385, 5.717, 12.033], [7.943, 5.652, 6.327], [7.91, 9.407, 5.507], [0.137, 9.129, 10.393], [6.96, 10.434, 7.686], [2.549, 8.291, 10.804], [5.672, 6.67, 7.97], [6.789, 10.482, 6.066], [5.194, 10.15, 5.825], [2.312, 0.088, 9.758], [3.339, 9.447, 13.221], [5.534, 3.272, 6.732], [10.087, 8.822, 11.931], [0.074, 8.82, 6.03], [6.182, 8.06, 8.666], [6.534, 6.389, 6.639], [7.602, 4.289, 5.454], [2.514, 9.981, 6.124], [3.943, 3.288, 6.376], [4.981, 10.183, 10.221], [9.007, 8.393, 6.232], [6.284, 9.801, 11.101], [3.984, 0.674, 7.981], [2.973, 6.073, 6.544], [8.116, 2.613, 7.357], [3.692, 1.853, 5.622], [0.371, 3.55, 11.404], [1.874, 4.454, 9.59], [9.042, 3.619, 8.205], [3.614, 4.779, 5.722], [7.008, 1.477, 5.421], [4.602, 6.122, 11.042], [8.846, 6.849, 5.68], [1.804, 5.841, 11.687], [8.706, 4.687, 12.175], [8.65, 8.45, 7.831], [5.913, 5.393, 8.938], [3.833, 0.675, 9.617], [8.937, 2.019, 12.057], [9.263, 3.384, 11.356], [4.636, 3.002, 11.721], [5.951, 5.373, 10.537], [9.154, 7.501, 12.05], [5.896, 3.846, 11.086], [7.038, 2.917, 6.191], [7.59, 9.529, 10.143], [1.665, 5.462, 7.296], [5.103, 2.251, 13.07], [0.426, 5.931, 26.572], [9.058, 7.602, 20.936], [2.544, 4.118, 22.464], [8.067, 7.672, 24.564], [5.346, 0.677, 24.759], [6.655, 9.309, 22.666], [8.111, 2.421, 26.518], [3.793, 4.264, 20.85], [0.421, 2.431, 26.577], [7.801, 4.211, 22.437], [2.439, 7.672, 22.436], [5.258, 2.541, 21.104], [10.343, 5.983, 21.096], [0.419, 9.434, 26.579], [6.819, 4.172, 26.145], [7.804, 7.633, 22.478], [9.194, 9.392, 22.896], [7.144, 4.526, 17.756], [6.703, 2.486, 22.614], [9.246, 4.145, 20.989], [8.067, 4.17, 24.56], [8.111, 9.418, 26.524], [5.346, 4.177, 24.755], [1.569, 7.682, 26.15], [0.096, 0.679, 24.761], [2.551, 0.8, 22.317], [2.816, 7.688, 24.563], [3.974, 2.478, 22.895], [2.553, 9.743, 16.657], [8.066, 0.669, 24.565], [5.346, 7.68, 24.757], [9.168, 2.451, 22.98], [2.673, 3.112, 19.264], [0.094, 7.682, 24.763], [4.231, 2.428, 25.044], [6.817, 7.673, 26.148], [3.889, 7.605, 21.083], [7.897, 7.594, 18.276], [1.567, 0.682, 26.153], [8.116, 5.916, 26.518], [9.482, 2.426, 25.047], [4.316, 9.8, 19.923], [5.67, 2.425, 26.572], [2.862, 9.433, 26.523], [1.951, 6.557, 15.857], [1.484, 9.517, 22.638], [5.165, 5.905, 21.256], [10.404, 9.47, 21.22], [10.317, 2.349, 21.359], [5.396, 0.319, 17.665], [5.149, 5.931, 19.048], [7.616, 0.642, 22.512], [2.817, 4.18, 24.559], [2.867, 5.932, 26.514], [2.864, 2.435, 26.521], [9.484, 5.926, 25.046], [4.81, 5.117, 16.43], [9.214, 5.937, 22.886], [3.914, 5.829, 22.92], [9.48, 9.429, 25.05], [6.816, 0.672, 26.15], [3.987, 9.47, 22.723], [5.673, 5.926, 26.569], [4.234, 5.929, 25.041], [1.389, 5.787, 22.456], [0.096, 4.177, 24.761], [1.359, 2.41, 22.767], [5.705, 0.579, 21.556], [1.572, 4.18, 26.148], [4.23, 9.429, 25.048], [5.669, 9.425, 26.576], [2.817, 0.686, 24.566], [8.146, 0.45, 17.582], [5.486, 4.67, 17.888], [6.798, 0.478, 18.585], [6.696, 1.939, 19.557], [6.011, 2.567, 16.023], [6.814, 0.551, 11.954], [8.984, 0.738, 21.03], [0.942, 0.976, 15.36], [10.039, 7.853, 16.701], [5.849, 1.498, 14.67], [2.307, 4.693, 18.034], [4.663, 3.233, 18.634], [2.331, 0.859, 16.284], [5.62, 10.068, 14.849], [1.038, 7.731, 20.972], [1.005, 0.712, 20.877], [6.864, 9.662, 19.728], [6.261, 7.664, 20.967], [6.372, 4.273, 20.907], [10.295, 6.259, 18.982], [5.442, 7.232, 14.779], [6.655, 5.94, 22.718], [9.566, 7.728, 18.295], [10.116, 9.206, 19.095], [3.399, 1.674, 20.573], [1.25, 3.744, 20.579], [2.108, 1.812, 17.816], [3.686, 1.375, 15.349], [5.051, 8.601, 13.827], [10.43, 4.792, 16.453], [2.216, 3.87, 15.286], [5.18, 9.204, 21.207], [1.6, 4.998, 16.384], [7.716, 1.213, 14.216]]}, "structure_after_r2SCAN": {"cell_angstrom": [10.5, 10.5, 32.0], "elements": "O O Si O O Si O O O O Si Si O Si O O Si Si Si O Si O O O Si Si O O O O Si Si O O O O Si O O O O O Si O Si Si O Si O O O O Si O O O O O O O O Si O Si Si Si O O Si O O O O O Hf O O O O O O Hf Hf Hf Hf O Hf Hf O O O O O O O Hf O Hf O O O O O O Hf O Hf Hf O O Hf O Hf O O O O O Hf Hf Hf O O Hf O O O Hf O O O Hf Hf O O Hf O O O O Hf Hf O O O Tc Tc O O O O O O Nb O O Tc O O O O O O O O O Tc O O O O O Nb O O Tc Tc O", "tags": "1001110011011110011100101001010001101000000101000011000101100111111101012112212121111221111122222121122112221122212211111111222211122122121122221111111111111111111111111111111111", "positions_angstrom": [[10.097, 5.748, 10.367], [4.109, 6.675, 7.55], [1.584, 4.051, 8.074], [9.312, 9.937, 12.607], [7.303, 6.125, 10.863], [0.897, 4.836, 10.78], [2.352, 7.379, 5.797], [8.678, 5.124, 7.691], [3.996, 2.005, 10.52], [8.733, 3.392, 9.78], [1.629, 8.667, 6.518], [8.815, 6.007, 11.394], [0.961, 8.404, 12.828], [1.658, 9.032, 9.706], [5.991, 8.389, 11.974], [1.655, 8.47, 8.144], [7.398, 9.168, 8.607], [2.509, 8.272, 12.41], [8.281, 0.663, 12.743], [3.64, 4.032, 12.357], [3.836, 0.393, 6.375], [2.869, 3.189, 7.606], [3.394, 6.957, 13.013], [0.127, 3.354, 7.909], [3.397, 5.6, 12.061], [7.943, 5.652, 6.327], [7.91, 9.407, 5.507], [0.166, 9.045, 10.408], [6.96, 10.434, 7.686], [2.57, 8.172, 10.766], [5.672, 6.67, 7.97], [6.789, 10.482, 6.066], [5.194, 10.15, 5.825], [2.34, 0.016, 9.79], [3.433, 9.36, 13.132], [5.534, 3.272, 6.732], [10.138, 8.717, 11.942], [0.074, 8.82, 6.03], [6.182, 8.06, 8.666], [6.534, 6.389, 6.639], [7.602, 4.289, 5.454], [2.514, 9.981, 6.124], [3.943, 3.288, 6.376], [5.012, 10.172, 10.22], [9.007, 8.393, 6.232], [6.287, 9.702, 11.089], [3.984, 0.674, 7.981], [2.973, 6.073, 6.544], [8.116, 2.613, 7.357], [3.692, 1.853, 5.622], [0.367, 3.428, 11.367], [1.885, 4.437, 9.594], [9.042, 3.619, 8.205], [3.614, 4.779, 5.722], [7.008, 1.477, 5.421], [4.587, 6.003, 11.039], [8.846, 6.849, 5.68], [1.806, 5.692, 11.772], [8.748, 4.586, 12.207], [8.65, 8.45, 7.831], [5.913, 5.393, 8.938], [3.841, 0.634, 9.616], [8.865, 1.896, 11.929], [9.253, 3.296, 11.332], [4.662, 2.92, 11.718], [5.957, 5.296, 10.53], [9.167, 7.421, 12.068], [5.909, 3.76, 11.058], [7.038, 2.917, 6.191], [7.612, 9.543, 10.137], [1.665, 5.462, 7.296], [5.169, 2.127, 13.029], [0.196, 5.117, 26.072], [8.864, 6.786, 20.432], [2.311, 3.312, 21.973], [7.836, 6.858, 24.063], [5.116, -0.137, 24.258], [6.447, 8.475, 22.198], [7.881, 1.607, 26.018], [3.582, 3.456, 20.385], [0.191, 1.617, 26.077], [7.583, 3.388, 21.935], [2.222, 6.848, 21.948], [5.029, 1.734, 20.582], [10.137, 5.169, 20.587], [0.189, 8.62, 26.078], [6.588, 3.358, 25.645], [7.62, 6.81, 21.974], [8.985, 8.581, 22.392], [7.078, 3.946, 17.43], [6.487, 1.645, 22.097], [9.037, 3.339, 20.501], [7.836, 3.356, 24.06], [7.881, 8.603, 26.024], [5.116, 3.363, 24.255], [1.338, 6.868, 25.649], [-0.134, -0.135, 24.261], [2.334, 0.009, 21.816], [2.586, 6.874, 24.062], [3.749, 1.662, 22.391], [2.718, 9.066, 16.117], [7.836, -0.145, 24.065], [5.116, 6.866, 24.257], [8.945, 1.624, 22.471], [2.503, 2.341, 18.752], [-0.136, 6.868, 24.262], [4.0, 1.614, 24.544], [6.587, 6.858, 25.648], [3.704, 6.846, 20.604], [7.84, 6.937, 17.576], [1.336, -0.132, 25.652], [7.886, 5.102, 26.018], [9.252, 1.612, 24.547], [4.325, 8.899, 19.312], [5.44, 1.611, 26.072], [2.632, 8.619, 26.023], [1.955, 5.66, 15.211], [1.283, 8.696, 22.149], [4.94, 5.083, 20.751], [10.227, 8.659, 20.722], [10.121, 1.548, 20.854], [5.582, -0.572, 17.248], [4.904, 5.044, 18.595], [7.427, -0.173, 22.006], [2.587, 3.366, 24.059], [2.637, 5.118, 26.013], [2.634, 1.621, 26.021], [9.254, 5.112, 24.546], [4.77, 4.416, 15.976], [8.993, 5.128, 22.387], [3.679, 5.037, 22.416], [9.25, 8.615, 24.55], [6.585, -0.142, 25.65], [3.782, 8.68, 22.189], [5.443, 5.112, 26.069], [4.004, 5.115, 24.541], [1.158, 4.975, 21.973], [-0.134, 3.363, 24.261], [1.131, 1.608, 22.277], [5.451, -0.273, 21.098], [1.341, 3.365, 25.647], [3.999, 8.615, 24.548], [5.438, 8.611, 26.076], [2.587, -0.128, 24.066], [8.306, -0.244, 17.38], [5.411, 3.84, 17.405], [6.883, -0.324, 18.265], [6.586, 1.137, 19.193], [5.934, 2.082, 16.048], [6.812, 0.329, 12.112], [8.808, -0.066, 20.533], [1.045, 0.22, 14.759], [10.143, 7.071, 16.187], [5.919, 1.198, 14.522], [2.094, 3.86, 17.473], [4.515, 2.433, 18.258], [2.36, 0.173, 15.788], [5.81, 9.788, 14.626], [0.855, 6.906, 20.48], [0.811, -0.098, 20.395], [6.885, 8.897, 19.475], [6.06, 6.863, 20.424], [6.152, 3.46, 20.44], [10.111, 5.453, 18.477], [5.615, 6.918, 14.559], [6.437, 5.146, 22.199], [9.508, 6.951, 17.722], [10.049, 8.38, 18.607], [3.192, 0.846, 20.066], [1.064, 2.944, 20.086], [1.927, 0.999, 17.34], [3.752, 0.915, 15.102], [5.119, 8.305, 13.683], [10.248, 4.142, 15.847], [1.962, 2.941, 14.784], [5.028, 8.381, 20.727], [1.43, 4.176, 15.805], [7.832, 1.15, 14.221]]}, "run_times": ["melt and quench of 2 cells with the learned potential PET-MAD, 64 runs (178 atoms): 2,289 to 5,426 s each on 4 vCPUs (AMD EPYC, Intel Xeon).", "r²SCAN relaxation, 127 runs (178 atoms): 216 to 880 s each on 16 vCPUs (AMD EPYC, Intel Xeon).", "HSE06 single point, 4 runs (178 atoms): 954 to 1,669 s each on 16 vCPUs (AMD EPYC, Intel Xeon)."]}